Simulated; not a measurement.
{"formula": "DyNiIn", "space_group": "P-62m", "property": "orbital make-up of the electronic states", "method": {"name": "r²SCAN, with Löwdin's projections of the states", "program": "our DFT code", "known_error": "In our tests on 61 crystals, our DFT code and VASP agreed within 0.05 eV on a centre and 1 point on a share nine times in ten, but another choice of orbitals often changes a share by 10 to 60% of itself, and typically moves a centre by 0.1 eV, or by 0.3 for an early metal's d and 0.7 for a metal's p."}, "notes": ["Our DFT code projects the states on free atoms' orbitals, made orthogonal by Löwdin's method, and our own script averages over energy, so counts and shares are approximate.", "A shell's centre is the mean energy of the middle 80% of its filled states, over all its element's atoms, and its marks are the means around their 10% and 90% points. Its count includes its share of the bonds, so a formally empty shell has one too.", "Energies are from the Fermi level, and states are counted down to −12 eV, or −17 for Dy 5d, In 5s and In 5p. A shell may have gaps between its marks, so its centre is a mean and needn't be a level. Weight in a distant band can pull a mark far out, and the centre too.", "Densities of states are of both spins, and are converged to about 5%, except beside narrow peaks and in dips. Those at the Fermi level are averaged over about 0.1 eV, so beside a steep edge they take in its tail.", "The rest of the states lies in shells that aren't named, such as most elements' outer s, or in no orbital, as between the atoms. Most metals' empty p shells aren't projected on, so their neighbours' counts and shares take in part of that weight.", "The d shell of Dy is wide enough to take in part of the neighbours' states, so its weight in the filled states and at the Fermi level can be too high.", "These states are calculated without spin–orbit coupling, which would split In 5p.", "The remaining notes are on the crystal's structure and ground state.", "Dy is calculated as trivalent, with its 4f electrons held in the core, so their moment and levels are left out. Its PAW file is pslibrary's, regenerated with an added f projector that was set by agreement with VASP."], "caution": "The crystal's structure or ground state is in some doubt; see the notes after the results.", "values": {"filled_shells": {"Dy 5d": {"electrons_per_atom": 2.2, "centre_eV": -2.13, "lower_mark_eV": -5.3, "upper_mark_eV": -0.3}, "Ni 3d": {"electrons_per_atom": 8.9, "centre_eV": -1.63, "lower_mark_eV": -2.4, "upper_mark_eV": -1.0}, "In 5s": {"electrons_per_atom": 1.1, "centre_eV": -5.91, "lower_mark_eV": -8.0, "upper_mark_eV": -2.5}, "In 5p": {"electrons_per_atom": 2.3, "centre_eV": -2.49, "lower_mark_eV": -5.7, "upper_mark_eV": -0.4}}, "states_at_the_fermi_level_per_eV_per_atom": 0.91, "mean_states_per_eV_per_atom_in_ranges_from_the_fermi_level": {"−1.5 to 0 eV": 1.12, "−0.3 to 0 eV": 0.79, "0 to 0.3 eV": 0.63, "0 to 1.5 eV": 0.44}, "shares_at_the_fermi_level_percent": {"Dy 5d": 38, "In 5p": 30, "Ni 3d": 21, "In 5s": 1, "the rest": 9}, "states_at_the_fermi_level_per_eV_per_atom_of_its_element": {"Dy 5d": 1.05, "Ni 3d": 0.58, "In 5s": 0.03, "In 5p": 0.83}}, "structure": {"cell": {"a": 7.407, "c": 3.749}, "sites": [["Dy", "3f", 0.4114, 0, 0], ["Ni", "1a", 0, 0, 0], ["Ni", "2d", "1/3", "2/3", 0.5], ["In", "3g", 0.7462, 0, 0.5]], "relaxed_in": "r²SCAN", "starting_structure": "a calculated one from the Materials Project"}, "ground_state": {"method": "r²SCAN", "program": "our DFT code", "energy_above_hull_meV_per_atom": 5, "magnetic_order_without_4f_moments": "none"}, "notes_on_the_results": {"notes": ["Within 1.5 eV of the Fermi level the density of states, per eV and atom and averaged over about 0.1 eV, is highest (3.92) at the lower end of that range. Within 1.5 eV of the Fermi level it is lowest (0.28) at +0.90 eV.", "The remaining notes are on the crystal's structure and ground state.", "Learned potentials relaxed some other structures of this formula and put them higher, and DFT didn't calculate them, so one may still be lower."]}, "run_times": {"this_property": ["Our DFT code, r²SCAN single point with density of states (9 atoms, 360 k-points, 1,800-point k-mesh for the density of states): 24 s on 16 vCPUs (AMD EPYC)."]}}